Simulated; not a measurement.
{"formula": "CuInTe2", "space_group": "I-42d", "property": "a calculation that gave no result", "of": "the electronic and static permittivities, Born charges and optical vibrations at Γ", "method": {"name": "the dielectric response, starting from the crystal as relaxed in B3LYP", "program": "our DFT code", "in_general": "Perturbation theory gives the electronic permittivity and, except in most magnets, the Born charges. Where it can't take the ground state's functional, another stands in. Harmonic vibrations give the ions' part. Against measurements, r²SCAN's electronic permittivity was typically 5% off (HSE06's 2%), at worst 31% high or 66% low, and the top frequency 3%. Across 120 crystals, r²SCAN's static permittivity was typically 4% off below 20, and 21% above. Our DFT code gives the electrons' response and force constants. A repeat uses VASP. Our own scripts take slopes where runs give only forces or Berry phases, impose symmetry and sum rules, find the modes, and apply Gonze and Lee's formulas."}, "notes": ["Its times may leave out other runs that it had begun."], "structure": {"cell": {"a": 6.368, "c": 12.767}, "sites": [["Cu", "4a", 0, 0, 0], ["In", "4b", 0, 0, 0.5], ["Te", "8d", 0.2247, 0.25, 0.125]], "relaxed_in": "B3LYP", "starting_structure": "a measured one from the Crystallography Open Database"}, "notes_on_the_results": {"notes": ["The electrons, or their response, did not reach self-consistency."]}, "run_times": {"this_calculation": ["Our DFT code, B3LYP DFPT Γ-point phonons with their ground state, with its SCF unconverged, 2 runs (8 atoms, 16 k-points): 9 to 17 s each on 16 vCPUs (Intel Xeon)."]}}